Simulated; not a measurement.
{"formula": "Zr3N4", "space_group": "I-43d", "property": "point defect", "of": {"defect": "O on N's site"}, "method": {"name": "DD-RSH-CAM supercell at one k-point, with the atoms held where r²SCAN left them after a search in PBEsol, and corrected for its size", "program": "VASP 6.6.1, with our DFT code for the band gap and the permittivities, and pydefect 0.10.1 for the correction", "known_error": "Seventeen donors' levels were 0.19 eV from measured ones on average, but the six deeper than 0.1 eV were 0.4 off and the worst 1.7."}, "notes": ["Charges from +1 to −1 were calculated, in a supercell of 56 atoms whose images lie 9.6 Å apart. There, at one mean-value k-point, away from Γ, VASP relaxed eight defect structures with PBEsol, and then, with r²SCAN, the best at each charge that the defect held. A relaxation stops, often at its first step in the second functional, once it is predicted to gain under 4 meV more in the first or 8 meV in the second, and that gain is counted. One that runs out of steps may have up to 50 meV left. The size correction (after Kumagai and Oba) uses a static permittivity of 44.", "Only the nearest neighbours are listed, so longer bonds may be left out.", "A shallow level's depth isn't the hybrid's own, since the model takes its mass and permittivity from the study in r²SCAN.", "The remaining notes are on the crystal's structure and ground state.", "The measured crystal that matches it was made under high pressure, and may be only metastable at normal pressure.", "A real form can lie above another if it is made at high pressure or temperature. DFT can also misrank two forms, as r²SCAN puts rutile above anatase, and hcp Co above bcc."], "caution": "Some of these results are doubtful; see the notes after them.", "structure": {"cell": {"a": 6.776}, "sites": [["Zr", "12a", 0.375, 0, 0.25], ["N", "16c", 0.0647, 0.0647, 0.0647]], "relaxed_in": "r²SCAN", "starting_structure": "a measured one from the Crystallography Open Database"}, "values": {"host_band_gap_eV": 1.44, "stable_charges": [1, 0], "transition_levels": [{"charges": "+1/0", "above_valence_band_eV": 1.44, "below_conduction_band_eV": 0.0, "kind": "shallow donor"}]}, "ground_state": {"method": "r²SCAN", "program": "our DFT code", "energy_above_hull_meV_per_atom": 61, "magnetic_order": "none"}, "notes_on_the_results": {"notes": ["VASP then ran DD-RSH-CAM on two of the defect's structures and on the perfect cell, with the atoms held. Those are the states that were stable in r²SCAN or might become so, and the hybrid hasn't tested any other charge. The valence-band top is the perfect cell's highest level, moved by r²SCAN's step from its k-point to the true top, and the gap of 1.4 eV is DD-RSH-CAM's by our DFT code. DD-RSH-CAM's share of exact exchange falls from 100% at short range to 9% at long range, which is the inverse of the crystal's electronic permittivity, and is half way between at 0.3 Å. Where a band edge is made of d levels whose shell isn't full, DD-RSH-CAM's gap can be far too wide: by 1 to 3 eV in the monoxides from MnO to NiO (Liu et al., 2020, J. Phys.: Condens. Matter 32, 015502). In our tests it is 0.7 eV too wide in TiO₂, whose shell is empty, and in LiCoO₂, whose cobalt has no moment, it is 6.5 eV where HSE06 gives 4.2.", "As the Fermi level rises through the gap, the defect's charge goes from +1 to 0. (+1/0) is shallow: no deeper state of its electron was found, and a hydrogen-like model with a calculated band mass of 0.43 free-electron masses binds it by under 0.01 eV. No negative state was found to be stable in the gap.", "Counting from the valence-band top, the study from r²SCAN's energies, in HSE06's gap of 1.6 eV, has (+1/0) shallow, under 0.01 eV from the conduction-band bottom by a hydrogen-like model.", "At a charge of +1, it has 6 Zr at 2.21 to 2.59 Å and 3 N at 2.65 Å, where N had 6 Zr at 2.22 to 2.49 Å and 3 N at 2.66 Å.", "In DD-RSH-CAM some of the charge is in a band at a charge of 0, so that state is left out.", "At a charge of −1 the extra electrons spread widely from each of the search's usual starting structures that settled in PBEsol, whose conduction band lies too low. So four distorted starting structures were relaxed again at a k-point where that band lies 0.39 eV higher. None gave a settled structure with those electrons localised in the gap. A DX centre isn't ruled out.", "These further numbers aren't settled. A state at a charge of 0 isn't counted, since some of the charge is in a band. If it is counted, then by DD-RSH-CAM's own states, at +1 and 0, (+1/0) lies 0.47 eV inside the conduction band. The energy of so spread an electron depends on the cell. At its one k-point, the perfect crystal's lowest empty level lies 0.76 eV above the conduction-band bottom, and the electron gains up to 0.20 eV by exchange with itself.", "The remaining notes are on the crystal's structure and ground state.", "The crystal lies 61 meV per atom above another structure of this formula, one from the Materials Project in space group Pnma.", "At its size, the gap in r²SCAN is typically 20 to 40% too narrow, by our tests, and can be under half the real one."]}, "run_times": {"this_property": ["Our DFT code, r²SCAN DFPT permittivity and Born charges with their ground state (14 atoms, 6×6×6 k-mesh, further k-points of its own for the field's response): 17 s on 16 vCPUs (AMD EPYC).", "Our DFT code, RPA@r²SCAN dielectric matrix at one q-point with its ground state (14 atoms, 2×2×2 k-mesh, 649 empty bands, 150 eV screening cutoff): 5 s on 16 vCPUs (AMD EPYC).", "Our DFT code, DD-RSH-CAM single point (14 atoms, 5×5×5 k-mesh): 32 s on 16 vCPUs (Intel Xeon).", "Our DFT code, DD-RSH-CAM's screened stand-in single point with band energies (14 atoms, 5×5×5 k-mesh, bands at 1 k-point): 37 s on 16 vCPUs (Intel Xeon).", "Our DFT code, r²SCAN single point (14 atoms, 4×4×4 k-mesh): 8 s on 4 vCPUs (AMD EPYC).", "Our DFT code, HSE06 single point with band energies (14 atoms, 5×5×5 k-mesh, bands at 1 k-point): 42 s on 16 vCPUs (AMD EPYC).", "Our DFT code, r²SCAN single point with band energies (14 atoms, 5×5×5 k-mesh, bands at 4 k-points): 7 s on 4 vCPUs (AMD EPYC).", "Our DFT code, r²SCAN DFPT Γ-point phonons, permittivity and Born charges with their ground state (14 atoms, 6×6×6 k-mesh, further k-points of its own for the field's response): 42 s on 16 vCPUs (AMD EPYC).", "pydefect, finite-size charge corrections, 8 runs: 2 to 3 s each on 4 vCPUs, summing to 17 s.", "Its runs, timed or not, include those on the perfect crystal, and the semilocal search for the defect's structures."]}}